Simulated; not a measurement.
{"formula": "CrRhSnO6", "space_group": "P4_2nm", "property": "magnetic ground state among collinear orders", "method": {"name": "r²SCAN", "program": "dft", "known_error": "On oxides and halides that come out as metals without a U in our tests, it told rightly whether a magnet has a net moment or is an antiferromagnet in 25 of 44, and gave moments to 32 of 38 that have no magnetic order. Its competing phases and elements may have used any of our builds. Put on one zero, their energies agreed within 0.13 meV per atom in nine of ten, but about one magnetic run in fifty ended in another state."}, "notes": ["The moments are spins alone, and a site's is that within a sphere whose radius is about 0.4 of its atom's shortest bond. That holds only a third to three quarters of a 4d or 5d ion's spin.", "A label such as O1 counts that element's sites, in the structure's order.", "The values with spin–orbit coupling rest on a further run, with no atom moved and the spins started along c. All the others leave it out.", "The polarisation is averaged over about 0.1 eV.", "Without a U, r²SCAN can turn an insulating oxide or halide with moments into a metal.", "The magnetic orders were compared without spin–orbit coupling, which is strong on Rh, and can change which is lowest.", "r²SCAN can give a metal moments that are too large, or that the real one lacks, and can choose the wrong order."], "caution": "Some of these results are doubtful; see the notes after them.", "structure": {"cell": {"a": 4.555, "c": 9.258}, "sites": [["Cr", "2a", 0, 0, 0], ["Rh", "2a", 0, 0, 0.3353], ["Sn", "2a", 0, 0, 0.668], ["O", "4c", 0.1849, 0.1849, 0.1631], ["O", "4c", 0.2035, 0.2035, 0.497], ["O", "4c", 0.1968, 0.1968, 0.8422]], "relaxed_in": "r²SCAN", "starting_structure": "a calculated one from the Alexandria database"}, "values": {"magnetic_order": "ferrimagnetic", "kind_of_order_is_decided_in_this_method": true, "net_moment_μB_per_formula_unit": 1.0, "magnetisation_T": 0.12, "site_moments_μB": {"Cr": 1.86, "Rh": -0.52, "O1": -0.06, "O2": -0.12, "O3": -0.11}, "spin_polarisation_at_fermi_level_percent": 100, "whole_band_gap_of_the_insulating_spin_eV": 1.93, "with_spin_orbit": {"sizes_of_spin_moments_μB": {"Cr": 1.85, "Rh": 0.52}, "net_spin_moment_μB_per_formula_unit": 1.01}, "without_it_on_the_same_k_points": {"sizes_of_spin_moments_μB": {"Cr": 1.86, "Rh": 0.52}, "net_spin_moment_μB_per_formula_unit": 1.0}, "list_of_orders": [{"order": "parallel spins on Cr with Rh opposed", "energy_meV_per_magnetic_atom": 0}, {"order": "spins opposed in none of the Cr–Cr pairs at 4.55 Å and all at 5.64 Å", "energy_meV_per_magnetic_atom": 28}, {"order": "spins opposed in all of the Cr–Cr pairs at 4.55 Å and half at 5.64 Å (0.3 μB on Rh)", "energy_meV_per_magnetic_atom": 53}, {"order": "spins opposed in none of the Cr–Cr pairs at 4.55 Å and half at 5.64 Å", "energy_meV_per_magnetic_atom": 58}]}, "ground_state": {"method": "r²SCAN", "program": "dft", "energy_above_hull_meV_per_atom": 71}, "notes_on_the_results": {"notes": ["By their coarse meshes of k-points, the list's energies can be several meV off.", "Spins are opposed in all of the Cr–Rh pairs at 3.10 Å and in all at 3.56 Å.", "This is the lowest state found from 19 collinear starts. The list's distances and energies, per Cr or Rh atom, are from rougher runs with fewer k-points, on the structure relaxed from parallel spins. With the two compared states relaxed and with the full k-points, the best other state whose large spins aren't parallel lies 26 meV per Cr or Rh atom higher. The list leaves out further states, from +61 up.", "It is a half-metal, with its gap in the minority spin."]}}